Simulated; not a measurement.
{"formula": "C24H20N2O6", "space_group": "P-1", "property": "relaxed structure and formation energy", "method": {"name": "r²SCAN+rVV10", "program": "dft", "known_error": "On molecular and organic crystals with hydrogen in our tests, none with a Hubbard U, it put 14 formation energies 0.1 eV per atom below their measured enthalpies, and made volumes 5% too small, on average. Its competing phases and elements may have used any of our builds. Put on one zero, their energies agreed within 0.13 meV per atom in nine of ten, but about one magnetic run in fifty ended in another state."}, "notes": ["The hull is built from a list of measured and predicted phases of these elements, in the same method. Most of those were relaxed by a learned potential and then loosely by DFT, which in a few left the potential's cell as it was.", "The formation energy leaves out zero-point energy, which matters with so much hydrogen.", "The cohesive energy is relative to free atoms, and not to free molecules.", "An organic compound can lie far above the hull and still keep, since its bonds change only over high barriers.", "The groups are judged by their atoms' distances, and leave out bonds to metals.", "A label such as C1 counts that element's sites, in the structure's order.", "The formation energy is relative to graphite, H₂ molecules, O₂ molecules and N₂ molecules.", "Our list of phases has no other structure of this formula, so none was compared.", "In a crystal of molecules, the gap in r²SCAN+rVV10 was typically 35 to 45% narrower than by G₀W₀ in our tests."], "values": {"formation_energy_eV_per_atom": -0.252, "energy_above_hull_meV_per_atom": 188, "cohesive_energy_eV_per_atom": 5.22, "band_gap_eV": 2.57, "gap_is_direct": true, "least_direct_gap_eV": 2.57, "density_g_per_cm3": 1.51, "volume_Å3_per_atom": 9.12, "magnetic_order": "none", "covalent_groups_of_non_metals_per_formula_unit": {"C7H6O3": 2, "C10H8N2": 1}, "dimensions_of_bonding": 0, "is_polar": false, "nearest_neighbours_Å": {"H–O": 1.01, "C–H": 1.08, "C–O": 1.24, "C–N": 1.34, "C–C": 1.38}, "neighbours": {"C1 and C3": "3 C at 1.40 to 1.48 Å", "C2": "1 O at 1.34 Å and 2 C at 1.40 and 1.41 Å", "C4, C5, C6, C7, C9 and C10": "1 H at 1.08 to 1.09 Å and 2 C at 1.38 to 1.40 Å (C–C–C 119 to 121°)", "C8": "2 O at 1.24 and 1.31 Å (123° apart) and 1 C at 1.47 Å", "C11 and C12": "1 H at 1.08 to 1.09 Å, 1 N at 1.34 Å and 1 C at 1.38 Å (N–C–C 123°)", "H1, H2, H3, H5, H7, H8, H9 and H10": "1 C at 1.08 to 1.09 Å", "H4": "1 O at 1.01 Å, facing 1 O at 1.59 Å (O–H···O 152°)", "H6": "1 O at 1.05 Å, facing 1 N at 1.54 Å (O–H···N 177°)", "O1 and O2": "1 H at 1.01 to 1.05 Å and 1 C at 1.31 to 1.34 Å", "O3": "1 C at 1.24 Å", "N": "2 C at 1.34 Å (118° apart)"}, "lowest_mixture_of_other_formulas": [{"formula": "C", "share_of_atoms": 0.452}, {"formula": "NH3·H2O", "space_group": "Pbca", "share_of_atoms": 0.269, "formation_energy_eV_per_atom": -0.675}, {"formula": "H2O", "space_group": "R-3", "share_of_atoms": 0.231, "formation_energy_eV_per_atom": -1.067, "structure_is_from": "the Materials Project"}, {"formula": "CH4", "space_group": "I-43m", "share_of_atoms": 0.048, "formation_energy_eV_per_atom": -0.258, "structure_is_from": "the Materials Project"}], "energy_above_that_mixture_meV_per_atom": 188}, "structure": {"cell": {"a": 7.795, "b": 8.132, "c": 8.283, "alpha": 86.31, "beta": 82.23, "gamma": 65.75}, "sites": [["C", "2i", 0.0122, 0.3046, 0.1116], ["C", "2i", 0.0348, 0.5748, 0.7581], ["C", "2i", 0.0904, 0.9878, 0.4505], ["C", "2i", 0.1181, 0.7633, 0.9197], ["C", "2i", 0.174, 0.8546, 0.3314], ["C", "2i", 0.1849, 0.0973, 0.4709], ["C", "2i", 0.2093, 0.5269, 0.6618], ["C", "2i", 0.1983, 0.2507, 0.0143], ["C", "2i", 0.2918, 0.714, 0.8255], ["C", "2i", 0.3359, 0.5957, 0.6965], ["C", "2i", 0.344, 0.8354, 0.2414], ["C", "2i", 0.3535, 0.0696, 0.3745], ["H", "2i", 0.08, 0.8558, 0.0196], ["H", "2i", 0.1098, 0.7647, 0.3077], ["H", "2i", 0.129, 0.2042, 0.5597], ["H", "2i", 0.1986, 0.4415, 0.1913], ["H", "2i", 0.2408, 0.4378, 0.5599], ["H", "2i", 0.3716, 0.1037, 0.8365], ["H", "2i", 0.3923, 0.7655, 0.8529], ["H", "2i", 0.4139, 0.7331, 0.1486], ["H", "2i", 0.4289, 0.1537, 0.3869], ["H", "2i", 0.4721, 0.5562, 0.6222], ["O", "2i", 0.0858, 0.4941, 0.2761], ["O", "2i", 0.2345, 0.1354, 0.8982], ["O", "2i", 0.3141, 0.3111, 0.0429], ["N", "2i", 0.4335, 0.9404, 0.2625]], "relaxed_in": "r²SCAN+rVV10", "before_relaxation": {"source": "a measured one from the Crystallography Open Database", "space_group": "P-1", "cell": {"a": 7.86, "b": 8.308, "c": 8.547, "alpha": 87.81, "beta": 82.15, "gamma": 65.9}, "sites": [["C", "2i", 0.0192, 0.3053, 0.1129], ["C", "2i", 0.0278, 0.5762, 0.7588], ["C", "2i", 0.09, 0.9876, 0.4501], ["C", "2i", 0.1089, 0.7622, 0.9179], ["C", "2i", 0.1717, 0.8563, 0.3326], ["C", "2i", 0.1842, 0.094, 0.4692], ["C", "2i", 0.2007, 0.5303, 0.6635], ["C", "2i", 0.2056, 0.2521, 0.0154], ["C", "2i", 0.2811, 0.7148, 0.8244], ["C", "2i", 0.3249, 0.5988, 0.697], ["C", "2i", 0.3399, 0.8362, 0.2431], ["C", "2i", 0.3514, 0.0658, 0.3736], ["H", "2i", 0.0776, 0.8421, 0.0044], ["H", "2i", 0.1121, 0.7811, 0.314], ["H", "2i", 0.1341, 0.1855, 0.5473], ["H", "2i", 0.203, 0.443, 0.197], ["H", "2i", 0.2327, 0.4519, 0.5757], ["H", "2i", 0.3602, 0.1111, 0.8584], ["H", "2i", 0.3679, 0.7607, 0.8469], ["H", "2i", 0.3938, 0.7455, 0.1642], ["H", "2i", 0.421, 0.1376, 0.3853], ["H", "2i", 0.4424, 0.5663, 0.632], ["O", "2i", 0.0907, 0.494, 0.2768], ["O", "2i", 0.2395, 0.1379, 0.9016], ["O", "2i", 0.3201, 0.311, 0.0422], ["N", "2i", 0.4302, 0.9384, 0.2623]]}}, "measured": ["Measured at 150 K: a = 7.860 Å, b = 8.308 Å, c = 8.547 Å, α = 87.81°, β = 82.15° and γ = 65.90° (Tothadi, CrystEngComm, 2014; COD 7216707). The relaxed volume is 6.0% smaller. In the measured cell, the relaxed fractional coordinates put every atom but H within 0.09 Å of its measured place, and every H within 0.23 Å. A measured place of H is often rough, above all where it was found with X-rays, which hardly see H and put it too near the atom that it is bonded to."], "notes_on_the_results": {"notes": ["DFT reaches this structure both by itself and after a learned potential has taken the relaxation's first steps. No distortion of lower symmetry was looked for, except any that an order of spins or orbitals brings, so the crystal may be unstable against one.", "Its volume ends 6% smaller than in the measured structure from which it began. The calculation leaves out thermal and zero-point expansion.", "The strongest bonds, judged by their lengths, form separate C₁₀H₈N₂ and C₇H₆O₃ groups, and the shortest contact between those is H–N at 1.54 Å. Between atoms other than H it is O–N at 2.59 Å.", "No moments survive from a start with parallel spins.", "The band gap is direct, at the zone-boundary point k = (0, 0, 0.5). The valence bands are as high at the zone-boundary point k = (0.5, 0, 0.5), to within 0.01 eV. Here k is in the reciprocal axes of the conventional cell."]}, "run_times": {"relaxation_and_ground_state": ["The learned potential PET-MAD, first guess at the structure, which DFT may not use (52 atoms): 34 s on 4 vCPUs (AMD EPYC).", "r²SCAN+rVV10 single point, 2 runs (52 atoms, 3×3×3 k-mesh, spin-polarised): 12 to 15 s each on 16 vCPUs (AMD EPYC).", "r²SCAN+rVV10 relaxation, 4 runs (52 atoms): from 9 s (3×3×3 k-mesh, 2 steps) to 63 s (3×3×3 k-mesh, 15 steps) on 16 vCPUs, summing to 1.9 min.", "r²SCAN+rVV10 single point with band energies, 3 runs (52 atoms, 3×3×3 k-mesh): from 10 s (bands at 15 k-points) to 21 s (bands at 83 k-points) on 16 vCPUs (AMD EPYC), summing to 52 s.", "Together these used 54 vCPU-minutes."]}}